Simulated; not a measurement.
{"formula": "CeW2Si2C", "space_group": "P4/mmm", "property": "optical response and colour of a metal", "method": {"name": "r²SCAN", "program": "dft", "known_error": "In our tests on 21 metals, its reflectance near 633 nm missed the measured one by 4 percentage points in the median, but by 19 to 28 in copper, TiN and AuAl₂, and in an earlier test by 38 in VN."}, "notes": ["The spectrum is that of independent particles, without local fields or spin–orbit coupling. The free electrons' damping isn't calculated, but taken as 0.1 eV. The transitions between bands are smeared by 0.1 eV, and their lifetimes, which would smooth peaks and dips, are left out.", "A reflectance is a flat surface's at normal incidence, and the colour is that of its mirror reflection in daylight. They and ε are means over polarisations. The film is free-standing and has that mean ε, and the sunlight is AM1.5G. The sphere is far smaller than the wavelength, and a value for a range is a mean over photon energy. The dip is the lowest clear local minimum from 390 to 750 nm, and its place is only rough.", "These are the figures of the magnetic order that is given, and can change much with that order. The plasma energy and colour can be far off if the moments are false. Correlation, which makes the electrons of a narrow f band heavier, is left out, so the real plasma energies are probably lower. r²SCAN misplaces the f levels of Ce, so the transitions from or to them are unreliable.", "The lowest plasmon is taken as the first energy at which ε₁ rises through zero with an ε₂ under 2, or under 5 if that zero is sharp. The strongest peak of energy loss can lie far higher. Over 8 eV ε₁ often grazes zero, so the plasmon can be many eV wide, and another zero could have counted. Its energy hasn't been tested against measurement.", "The remaining notes are on the crystal's structure and ground state.", "r²SCAN leaves the 4f electron of trivalent Ce at the Fermi level, which can make an insulator a metal. A partly filled 4f shell has several states in r²SCAN, and a calculation can end in one that is up to 0.1 eV per atom above the lowest.", "r²SCAN can give a metal moments that are too large, or that the real one lacks, and can choose the wrong order."], "values": {"unscreened_plasma_energy_of_free_electrons_eV": 2.76, "least_unscreened_plasma_energy_over_polarisations_eV": 2.62, "polarisation_of_plasmon_and_onset": "none, as they are those of the mean ε", "lowest_plasmon_eV": 17.65, "interband_onset_eV": null, "reflectance_percent": {"450 nm": 48, "550 nm": 51, "633 nm": 50, "650 nm": 50}, "permittivity_at_633_nm": {"ε1": 7.3, "ε2": 20}, "dip_in_reflectance": {"wavelength_nm": 420, "reflectance_percent": 45}, "interband_ε2": {"0.5 eV": 77, "0.75 eV": 47, "1 eV": 35, "1.25 eV": 27, "1.5 eV": 23, "2 eV": 21, "3 eV": 15, "5 eV": 9.5}, "colour_CIELAB": {"L*": 76, "a*": -2, "b*": 3, "C*": 3}, "sunlight_absorbed_by_an_opaque_piece_percent": 46, "daylight_through_a_10_nm_film_percent": 22, "width_of_hyperbolic_range_eV": 0.0, "absorption_of_a_small_sphere_in_water_um2_per_um3": {"400 to 700 nm": 12, "700 to 1350 nm": 5.3}, "mean_interband_ε2_from_800_to_2500_nm": 39}, "structure": {"cell": {"a": 4.211, "c": 5.383}, "sites": [["Ce", "1a", 0, 0, 0], ["W", "2e", 0, 0.5, 0.5], ["Si", "2h", 0.5, 0.5, 0.22], ["C", "1b", 0, 0, 0.5]], "relaxed_in": "r²SCAN", "starting_structure": "a calculated one, made by putting other elements into a structure from the Materials Project or the Crystallography Open Database and relaxing it with the learned potential PET-OMat"}, "ground_state": {"method": "r²SCAN", "program": "dft", "energy_above_hull_meV_per_atom": 0, "magnetic_order": "antiferromagnetic"}, "notes_on_the_results": {"notes": ["The free electrons' plasma energy is 2.76 eV (2.8 across c and 2.6 along c). The mean ε₁ first rises through zero at 0.30 eV, but with an ε₂ of 112 that is too damped to count as a plasmon. The lowest zero that is sharp, or has little loss, is the plasmon at 17.65 eV.", "The mean ε₂ of the transitions between bands is already over 1 at 0.3 eV, the lowest energy that is looked at, so no onset is given. A clear window, in which it stays under 1 just above the plasmon, is looked for only where the plasmon lies under 5 eV.", "At 633 nm, depending on the polarisation, it reflects 49% across c and 52% along c, a contrast of 4 points by the unrounded values.", "The absorption of a small sphere of it in water has no strong, clear peak between 0.5 and 5 eV, but rises to 51 μm² per μm³ by 5 eV. The sphere's plasmon needs ε₁ near −3.5 and a small ε₂.", "From 0.41 eV to 1.29 eV, ε₁ is negative for one polarisation and positive for another, and that is the widest of several such stretches. But to count as hyperbolic it has to be larger in size than ε₂ in both, and no such range is 0.05 eV wide. Within that stretch it comes nearest at 0.62 eV, where ε is −14 + 69i across c and 11 + 54i along c."]}, "run_times": {"this_property": ["r²SCAN single point with independent-particle optics (12 atoms, 432 k-points, 102 empty bands, k·p interpolation between the k-points, spin-polarised): 18 min on 16 vCPUs (Intel Xeon)."]}}